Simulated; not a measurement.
{"formula": "CsInF4·2H2O", "space_group": "C2/c", "property": "electric field gradients and quadrupole couplings", "method": {"name": "r²SCAN", "program": "dft", "known_error": "In our tests on 74 crystals, 83 quadrupole couplings of various elements lay typically 10% from the measured ones, and within 25% four times in five, though small ones can be far off."}, "notes": ["The gradients are for atoms at rest. Vzz is the tensor's principal value of largest size. A coupling is the size of eQVzz/h, for the isotope's tabulated quadrupole moment Q (Stone, IAEA, INDC(NDS)-0833, 2021). A site's number counts its element's sites in the structure's order.", "Spin–orbit coupling is left out, which can move the gradients at and beside In. In our tests it moved some heavy elements' by next to nothing, and Bi's in Bi₂Se₃ by over half.", "Our tests had no ²H. Where water or a CH₃, NH₃ or NH₄ group turns, a measured coupling is an average, and can be far smaller.", "The remaining notes are on the crystal's structure and ground state.", "The gap in r²SCAN is typically 20 to 30% too narrow, by our tests."], "structure": {"cell": {"a": 12.264, "b": 6.842, "c": 9.277, "beta": 124.09}, "sites": [["Cs", "4e", 0, 0.2223, 0.25], ["In", "4c", 0.25, 0.25, 0], ["O", "8f", 0.1303, 0.3585, 0.7343], ["H", "8f", 0.0512, 0.2796, 0.6506], ["H", "8f", 0.1743, 0.4021, 0.6762], ["F", "8f", 0.0781, 0.1653, 0.9751], ["F", "8f", 0.2344, 0.4726, 0.5785]], "relaxed_in": "r²SCAN", "starting_structure": "a calculated one from the Open Quantum Materials Database"}, "values": {"sites": {"Cs": {"Vzz_1e21_V_per_m2": 4.69, "asymmetry": 0.46, "isotope": "133Cs", "quadrupole_coupling_size_MHz": 0.389, "highest_NQR_line_MHz": 0.082}, "In": {"Vzz_1e21_V_per_m2": 2.74, "asymmetry": 0.47, "Vzz_axis": "at 81° to its shortest bond (to F)", "isotope": "115In", "quadrupole_coupling_size_MHz": 51.2, "highest_NQR_line_MHz": 8.37}, "O": {"Vzz_1e21_V_per_m2": -12.2, "asymmetry": 0.61, "isotope": "17O", "quadrupole_coupling_size_MHz": 7.55, "highest_NQR_line_MHz": 2.13}, "H1": {"Vzz_1e21_V_per_m2": 2.78, "asymmetry": 0.15, "isotope": "2H", "quadrupole_coupling_size_MHz": 0.192, "highest_NQR_line_MHz": 0.151}, "H2": {"Vzz_1e21_V_per_m2": 2.72, "asymmetry": 0.14, "isotope": "2H", "quadrupole_coupling_size_MHz": 0.188, "highest_NQR_line_MHz": 0.148}, "F1": {"Vzz_1e21_V_per_m2": 7.48, "asymmetry": 0.32}, "F2": {"Vzz_1e21_V_per_m2": 8.15, "asymmetry": 0.23}}}, "ground_state": {"method": "r²SCAN", "program": "dft", "energy_above_hull_meV_per_atom": 0, "magnetic_order": "none"}, "notes_on_the_results": {"notes": ["By Löwdin's projections, In's p orbital along the axis of Vzz holds 0.35 electrons, and the two across it 0.32 each on average. These counts move charge from anions to cations, so they compare only between sites with like neighbours, and to about 0.03 electron. In our tests an imbalance of under 0.2 electron followed the gradient poorly."]}, "run_times": {"this_property": ["r²SCAN single point with electric field gradients (24 atoms, 120 k-points): 6 s on 16 vCPUs (AMD EPYC).", "r²SCAN single point (24 atoms, 120 k-points): 10 s on 16 vCPUs (AMD EPYC).", "Together these used 4.3 vCPU-minutes."]}}